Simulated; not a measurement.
{"title": "HF breaking the Si–N back bond of (*N)₃SiF, on amorphous Si₃N₄ with 4.3 NH₂ and 4.3 NH per nm², at site 1", "sort": "cleavage of a back bond", "process": "chemical etching, by neutral molecules or atoms in a vacuum, with no ions, light or solvent", "equation": "(*N)₃SiF + HF(g) → (*N)₂SiF₂ + *NH", "notation": "A star marks an atom that is bound to the rest of the solid, a dot a dangling bond, and (g) one molecule or atom in the gas.", "surface": "amorphous Si₃N₄ with 4.3 NH₂ and 4.3 NH per nm². On the reacting Si atom, F took the place of NH₂. The values are those of this slab's site 1 alone, and a glass's other sites can differ widely, even with the same formula.", "molecules": ["HF, hydrogen fluoride"], "series": [{"series": "A molecule breaks one of a surface atom's bonds (the proton's relay: none; the surface: amorphous Si₃N₄ with 4.3 NH₂ and 4.3 NH per nm²; the site: 1; the bond: to *N (a back bond); the atom's end groups: F; the atom's bonds to the solid: 3)", "what_changes": "the etchant", "here": "HF"}, {"series": "A molecule breaks one of a surface atom's bonds (the etchant: HF; the surface: amorphous Si₃N₄ with 4.3 NH₂ and 4.3 NH per nm²; the site: 1; the bond: to *N (a back bond); the atom's end groups: F; the atom's bonds to the solid: 3)", "what_changes": "the proton's relay", "here": "none"}, {"series": "A molecule breaks one of a surface atom's bonds (the etchant: HF; the proton's relay: none; the surface: amorphous Si₃N₄ with 4.3 NH₂ and 4.3 NH per nm²; the site: 1; the bond: to *N (a back bond); the atom's bonds to the solid: 3)", "what_changes": "the atom's end groups", "here": "F"}, {"series": "A molecule breaks one of a surface atom's bonds (the etchant: HF; the proton's relay: none; the atom's end groups: F; the atom's bonds to the solid: 3; the kind of bond: one to the solid)", "what_changes": "the surface and its site, and where an atom has unlike bonds the one that breaks", "here": "amorphous Si₃N₄ with 4.3 NH₂ and 4.3 NH per nm²; site 1; (*N)₃SiF; bond to *N (a back bond)"}, {"series": "A molecule breaks one of a surface atom's bonds (the etchant: HF; the proton's relay: none; the surface: amorphous Si₃N₄ with 4.3 NH₂ and 4.3 NH per nm²; the site: 1; the atom's end groups at first: F; the kind of bond: one to the solid; the earlier steps' gas: HF)", "what_changes": "the number of earlier steps on that atom", "here": "0, (*N)₃SiF, bond to *N (a back bond)"}], "method": {"slab": "The slab was cut from a glass that learned NEP potentials quenched from the melt, and that r²SCAN+rVV10 relaxed to zero stress. Its lower part is held, and the cut bonds there are capped with H. The learned PET-MAD-S 1.6 annealed both the glass and the slab's top, and r²SCAN+rVV10 then chose among several forms. For this record DFT relaxed all but the 39 held atoms of the slab's 103 (Si₃₁N₄₅H₂₆F), in a periodic cell of 10.73 by 10.87 Å at 87° (1.16 nm²) that is 22.5 Å high. The cell's sides and the held atoms' places were set beforehand, with our DFT code, another plane-wave PAW code.", "dft": "Plane-wave PAW DFT in VASP 6.6.1, with a cutoff of 500 eV, the Γ point alone, Gaussian smearing of 0.01 eV and a dipole correction. Each gas is one molecule in a box, at the same cutoff. The PAW datasets are VASP's F_GW_new, H_GW, N_GW_new and Si, whose projectors are applied in real space on slabs. Structures were converged on r²SCAN+rVV10's own forces, to 0.03 eV/Å unless a doubt says otherwise, by our optimiser, in which a learned potential only chooses the next point. Each energy is then a single point from a fresh start, with its total moment held at a whole number. Where a closed shell on a slab had orbitals that polarise easily, or a narrow gap, a start with opposed moments was tried too, and a triplet if that won, if the gap was narrow or, in r²SCAN+rVV10, if one atom had filled and empty levels close together. A molecule with a small gap was tried at other total moments. Other methods began from r²SCAN+rVV10's moments, and on a slab kept an open shell's total. The lowest state is given, and that search can miss a lower one. The values in HSE06-D3(BJ), rev-vdW-DF2 and RPBE are such single points on r²SCAN+rVV10's structures, and not those methods' own minima or saddles. RPBE has no dispersion term, so can put a state that dispersion binds, as it does a large adsorbed molecule, far too high. Short launches in RPBE start each run, seed its spins, and print the charges of r²SCAN+rVV10's orbitals, which they then hold still. Their energies and forces, of which VASP can warn, aren't used. HSE06's exact exchange is on VASP's coarser grid (PRECFOCK = Fast), which by an estimate puts about 1% of such cases off by 0.02 to 0.05 eV, or over 10% of a small value.", "search": "Paths were searched with the potential PET-MAD (PET-MAD-S 1.6, learned from r²SCAN without spin), with D3(BJ) added. From 3 choices of reacting atoms it relaxed 163 poses with the bonds half made, tried to climb from 13 of them to saddles, and drove the bonds from 16 other starts, and found 28 paths, repeats included. 5 of the lowest paths were then tried in DFT. The record gives one that runs downhill from the gas if there is one, and otherwise the lowest, preferring those without side reactions. Each saddle has a negative curvature in DFT, and was followed down on both sides. A lower path, or another reaction altogether, may exist. Any barrier between the gas and the path's start wasn't searched for in DFT. Beside those counts, a second search from 25 new starts, with another learned potential, offered DFT two further paths. The path that is given came from it. The lowest product was also sought by a second search, from new starts. Adsorbed forms were then sought again, by 113 relaxations on PET-MAD, this time also keeping those in which a proton passes to a base. Some began on the nearby NH₂ groups, which was only tried for hydrogen halides. DFT relaxed 3 of the new forms.", "zero_point_terms": "They are harmonic, from the vibrations of 9 atoms at and around the reacting bonds, with all the others held. DFT's are from central differences of 0.03 Å, which soften the turning of an X–H, so that a free H₂'s or HF's reads up to about 200i cm⁻¹. "}, "known_errors": ["Where 17 saddles from the same search were set against experiments, mostly for small molecules on silicon and metals, r²SCAN+rVV10's energy from the gas was off by 0.38 eV on average (70% of their mean size), and too low in 16. Against seven measured activation energies of eliminations from silanes, halodisilanes and germanes in the gas, r²SCAN+rVV10 with zero-point terms was off by 0.18 eV on average (8%), and missed our mark on the changes between like reactions (0.28 eV off, or about 100% of their mean size). On those molecules ωB97M-V (7%) and CCSD(T) (5%) met our marks. The highest step of one atom's removal didn't predict the measured activation energies of eight whole etches of Si and SiO₂, and missed our mark. Three of those, all by halogens or their atoms, had a stage for which no path to a stable product was found, and the other five were off by 0.8 eV on average (about 80%). These checks, and any counts of repeated searches, are from calculations in our DFT code, another code. The quickest 26 of 28 steps that were searched afresh in both codes had the same sort of outcome, though in one a search found only a part of the path. Their r²SCAN+rVV10 barriers and other energies differed by a mean 0.018 eV (under 2%), and by at most 0.05 eV but for two reaction energies (0.13 and 0.28 eV), whose searches probably found different products. The other 2 weren't compared.", "In a random 44 steps with a whole barrier, a harder search from another seed moved that by a mean 0.04 eV (3%), and lowered no highest saddle by over 0.05 eV, but in two it found only a barrier 0.3 or 0.5 eV (5 or 48%) higher. Of eight with a partial or stray path, it lowered one by 1.05 eV (75% of those barriers' mean). Of 11 with no barrier, it gave a saddle in one. ", "Energies are electronic ones, extrapolated to no smearing, with no zero-point, thermal or entropy terms and no spin–orbit coupling. They hold for this slab and coverage, and the slab's size wasn't varied for this case.", "A lower adsorbed form may still lie nearby. "], "doubts": ["This is one patch of 1.2 nm² of one glass, whose sites differ from each other and from other patches'. Its top has tetrahedra that share an edge, which may be unusually reactive."], "reacting_bonds": {"mechanism_searched": "The reacting Si atom gains F, and the N atom from which it parts gains H.", "site_and_mechanism": "directly", "bonds_to_form": ["Si71–F104", "N58–H105"], "bonds_to_break": ["F104–H105", "Si71–N58"]}, "outcome": "One saddle was found on the path.", "values": [{"quantity": "barrier", "definition": "The energy of the saddle less that of the path's start.", "eV": {"r²SCAN+rVV10": 1.18, "HSE06-D3(BJ)": 1.33, "rev-vdW-DF2": 1.15, "RPBE": 1.35}, "agreement": "The slab's 3 methods with dispersion span 0.18 eV, or 15% of r²SCAN+rVV10's value.", "zero_point_term_to_add_eV": {"r²SCAN+rVV10": -0.07}}, {"quantity": "saddle's energy from the gas", "definition": "The energy of the saddle less that of the reactants apart. It's negative where the saddle lies below the gas's level.", "eV": {"r²SCAN+rVV10": 0.38, "HSE06-D3(BJ)": 0.57, "rev-vdW-DF2": 0.41, "RPBE": 0.92}, "agreement": "The slab's 3 methods with dispersion agree on the sign, and span 0.19 eV, or 50% of r²SCAN+rVV10's value. RPBE, without dispersion, has the same sign as r²SCAN+rVV10.", "zero_point_term_to_add_eV": {"r²SCAN+rVV10": 0.0}}, {"quantity": "reverse barrier", "definition": "The energy of the saddle less that of the path's end.", "eV": {"r²SCAN+rVV10": 2.46, "HSE06-D3(BJ)": 2.5, "rev-vdW-DF2": 2.24, "RPBE": 2.49}, "agreement": "The slab's 3 methods with dispersion span 0.26 eV, or 11% of r²SCAN+rVV10's value.", "zero_point_term_to_add_eV": {"r²SCAN+rVV10": -0.13}}, {"quantity": "adsorption energy", "definition": "The energy of the path's start less that of the reactants apart. It's negative where the gas binds, before it reacts. Only places near the reacting sites were searched.", "eV": {"r²SCAN+rVV10": -0.8, "HSE06-D3(BJ)": -0.76, "rev-vdW-DF2": -0.75, "RPBE": -0.43}, "agreement": "The slab's 3 methods with dispersion agree on the sign, and span 0.05 eV, or 6% of r²SCAN+rVV10's value. RPBE, without dispersion, has the same sign as r²SCAN+rVV10.", "zero_point_term_to_add_eV": {"r²SCAN+rVV10": 0.07}}, {"quantity": "reaction energy", "definition": "The energy of the path's end less that of the reactants apart. It's negative where the step releases energy. The product is the minimum in which this path ends, and may not be the lowest.", "eV": {"r²SCAN+rVV10": -2.08, "HSE06-D3(BJ)": -1.93, "rev-vdW-DF2": -1.83, "RPBE": -1.57}, "agreement": "The slab's 3 methods with dispersion agree on the sign, and span 0.25 eV, or 12% of r²SCAN+rVV10's value. RPBE, without dispersion, has the same sign as r²SCAN+rVV10.", "zero_point_term_to_add_eV": {"r²SCAN+rVV10": 0.13}}], "rate_constants": {"about": "log₁₀ of rates in s⁻¹ over one saddle at one site, by harmonic transition-state theory. Each takes its method's energies, and r²SCAN+rVV10's quantum vibrations of the atoms that the zero-point terms cover, with those under 50 cm⁻¹ raised to that. The spread is that of the methods with dispersion. It isn't the whole error, since tunnelling, other paths, anharmonic motion and the other atoms' entropy are left out. None is given where a barrier is too low for the theory, or from a molecule that the method binds by under 3kT. They haven't been checked against measurements, and aren't rates of growth or etching.", "tables": [{"of": "From the gas over the saddle. It's for a free site and an ideal gas at 1 Torr, and holds while adsorbed molecules mostly desorb again. None is given where they would mostly fill the site.", "rates": [{"celsius": 250, "log10_per_second": {"r²SCAN+rVV10": -1.1, "HSE06-D3(BJ)": -3.0, "rev-vdW-DF2": -1.4, "RPBE": -6.3}, "spread_in_decades": 1.9}, {"celsius": 600, "log10_per_second": {"r²SCAN+rVV10": 0.3, "HSE06-D3(BJ)": -0.8, "rev-vdW-DF2": 0.2, "RPBE": -2.8}, "spread_in_decades": 1.1}]}, {"of": "From the path's start over the saddle. The molecule can desorb instead, so this doesn't rank gases by how readily they react.", "rates": [{"celsius": 25, "log10_per_second": {"r²SCAN+rVV10": -6.7, "HSE06-D3(BJ)": -9.3, "rev-vdW-DF2": -6.3, "RPBE": -9.5}, "spread_in_decades": 3.0}, {"celsius": 250, "log10_per_second": {"r²SCAN+rVV10": 1.4, "HSE06-D3(BJ)": -0.1, "rev-vdW-DF2": 1.7, "RPBE": -0.2}, "spread_in_decades": 1.8}, {"celsius": 600, "log10_per_second": {"r²SCAN+rVV10": 5.7, "HSE06-D3(BJ)": 4.8, "rev-vdW-DF2": 5.9, "RPBE": 4.8}, "spread_in_decades": 1.1}]}, {"of": "Backwards from the path's end over the saddle.", "rates": [{"celsius": 25, "log10_per_second": {"r²SCAN+rVV10": -27.0, "HSE06-D3(BJ)": -27.7, "rev-vdW-DF2": -23.3, "RPBE": -27.5}, "spread_in_decades": 4.4}, {"celsius": 250, "log10_per_second": {"r²SCAN+rVV10": -10.0, "HSE06-D3(BJ)": -10.4, "rev-vdW-DF2": -7.9, "RPBE": -10.3}, "spread_in_decades": 2.5}, {"celsius": 600, "log10_per_second": {"r²SCAN+rVV10": -0.9, "HSE06-D3(BJ)": -1.2, "rev-vdW-DF2": 0.3, "RPBE": -1.1}, "spread_in_decades": 1.5}]}]}, "notes": ["A separate search over sites and conformers found no product of this equation alone that lies more than 0.05 eV below this path's."], "states": {"about": "All of these are r²SCAN+rVV10's, unless a key names another method. An atom's number is its place in the cell, and a bonded neighbour is any atom within about 1.3 times the sum of the covalent radii, which at a saddle can be a mere contact. Energies count from the surface before the step, with any arriving gas far away. An imaginary wavenumber is from DFT's curvature along a direction that the optimiser's model gave, so its size is roughly a lower limit. Stiff vibrations are the harmonic ones above 1300 cm⁻¹, of the atoms around the reacting bonds alone. A slab's gap and edges are those of the whole thin slab at its k-points, surface states and underside included, so they aren't the material's own. Where a molecule has no bound empty level, its LUMO is a state of its box. The dipole is the whole cell's, and is positive where its positive end is on top. Bader's charges are from VASP's smooth valence density, in basins that critic2 found, and in tests lay up to 0.23 e from those of our DFT code (about 6% of Si's, and 10% of H's). ", "in_order": [{"state": "the surface before the step", "is": "a minimum", "lengths_Å": {"Si71–N58": 1.78}, "bonded_neighbours_Å": {"N58": "Si41 1.75, Si61 1.76, Si71 1.78", "Si71": "F103 1.60, N66 1.73, N70 1.76, N58 1.78"}, "bader_charges_e": {"N58": -2.3, "Si71": 3.12}, "gap_eV": {"r²SCAN+rVV10": 3.88, "HSE06-D3(BJ)": 4.57}, "band_edges_from_the_vacuum_eV": {"r²SCAN+rVV10": {"highest_filled": -4.91, "lowest_empty": -1.03}, "HSE06-D3(BJ)": {"highest_filled": -5.57, "lowest_empty": -1.0}}, "dipole_e_Å": 0.23}, {"state": "the arriving gas", "is": "a molecule of HF", "lengths_Å": {"F104–H105": 0.92}, "stiff_vibrations_per_cm": [4055], "bonded_neighbours_Å": {"F104": "H105 0.92", "H105": "F104 0.92"}, "bader_charges_e": {"F104": -0.77, "H105": 0.77}, "homo_lumo_gap_eV": {"r²SCAN+rVV10": 9.72, "HSE06-D3(BJ)": 10.73}}, {"state": "the path's start", "is": "a minimum", "energy_eV": -0.8, "lengths_Å": {"Si71–F104": 3.87, "N58–H105": 3.4, "F104–H105": 0.99, "Si71–N58": 1.79}, "stiff_vibrations_per_cm": [2761], "bonded_neighbours_Å": {"N58": "Si41 1.75, Si61 1.77, Si71 1.79", "Si71": "F103 1.59, N66 1.73, N70 1.76, N58 1.79", "F104": "H105 0.99", "H105": "F104 0.99"}, "bader_charges_e": {"N58": -2.3, "Si71": 3.12, "F104": -0.81, "H105": 0.72, "sum over the atoms from the gas": -0.09}, "gap_eV": {"r²SCAN+rVV10": 3.97, "HSE06-D3(BJ)": 4.75}, "dipole_e_Å": -0.02}, {"state": "the saddle", "is": "a saddle", "energy_eV": 0.38, "lengths_Å": {"Si71–F104": 2.23, "N58–H105": 1.23, "F104–H105": 1.19, "Si71–N58": 1.92}, "angles_deg": {"H105–F104–Si71": 68, "N58–Si71–F104": 67, "F104–H105–N58": 145, "Si71–N58–H105": 80}, "imaginary_wavenumber_per_cm": 498, "stiff_vibrations_per_cm": [1332, 1647], "bonded_neighbours_Å": {"N58": "H105 1.23, Si61 1.79, Si41 1.79, Si71 1.92", "Si71": "F103 1.60, F104 2.23, N66 1.75, N70 1.76, N58 1.92", "F104": "H105 1.19, Si71 2.23", "H105": "F104 1.19, N58 1.23"}, "bader_charges_e": {"N58": -2.18, "Si71": 3.1, "F104": -0.79, "H105": 0.6, "sum over the atoms from the gas": -0.19}, "gap_eV": {"r²SCAN+rVV10": 3.97, "HSE06-D3(BJ)": 4.75}, "dipole_e_Å": 0.02}, {"state": "the path's end", "is": "a minimum", "energy_eV": -2.08, "lengths_Å": {"Si71–F104": 1.59, "N58–H105": 1.01, "F104–H105": 2.24, "Si71–N58": 3.27}, "stiff_vibrations_per_cm": [3516], "bonded_neighbours_Å": {"N58": "H105 1.01, Si61 1.71, Si41 1.71", "Si71": "F104 1.59, F103 1.60, N70 1.72, N66 1.73", "F104": "Si71 1.59", "H105": "N58 1.01"}, "bader_charges_e": {"N58": -1.99, "Si71": 3.19, "F104": -0.86, "H105": 0.45, "sum over the atoms from the gas": -0.4}, "gap_eV": {"r²SCAN+rVV10": 3.91, "HSE06-D3(BJ)": 4.6}, "dipole_e_Å": 0.17}]}, "structures": {"about": "Positions in Å of the reacting groups and the atoms that hold them, with the vacuum along +z. The minima and saddles are r²SCAN+rVV10's. The slab is periodic in its plane, so two bonded atoms may be printed a cell apart.", "the path's start": "Si41 10.52 0.27 10.88; N58 10.49 1.35 12.25; Si61 9.44 2.77 12.28; N66 12.96 2.70 12.58; N70 13.06 -0.02 13.31; Si71 12.01 1.39 13.20; F103 11.57 1.74 14.69; F104 9.22 -0.54 15.07; H105 9.96 -1.02 14.63", "the saddle": "Si41 10.53 0.25 10.90; N58 10.42 1.38 12.28; Si61 9.40 2.84 12.26; N66 12.91 2.64 12.50; N70 13.07 -0.04 13.38; Si71 12.03 1.38 13.34; F103 11.87 2.12 14.75; F104 10.35 0.31 14.33; H105 10.04 0.73 13.26", "the path's end": "Si41 10.50 0.29 10.88; N58 10.20 1.40 12.15; Si61 9.34 2.87 12.25; N66 13.06 2.67 12.64; N70 13.36 -0.12 13.44; Si71 12.97 1.48 13.90; F103 14.02 1.92 15.02; F104 11.58 1.52 14.67; H105 10.16 0.92 13.04"}, "run_times": ["r²SCAN+rVV10 relaxation in VASP, with the learned potential PET-MAD choosing the steps (103 atoms): 862 s on 16 vCPUs (AMD EPYC).", "r²SCAN+rVV10 single point in VASP, after a rough start in RPBE, 14 runs (103 to 105 atoms): 138 to 243 s each on 32 vCPUs (AMD EPYC, Intel Xeon).", "search for the lowest product with the learned potential PET-MAD and D3(BJ) (105 atoms): 610 s on 16 vCPUs (AMD EPYC).", "search for the step's paths with the learned potential PET-MAD and D3(BJ) (105 atoms): 3,281 s on 16 vCPUs (AMD EPYC).", "starts for a second search with the learned potential PET-MAD and D3(BJ) (105 atoms): 305 s on 8 vCPUs (AMD EPYC).", "searches for saddles and their ends with a learned potential, and not DFT (105 atoms): 54 s on one shared H100.", "single points on a second search's paths with the learned potential PET-MAD and D3(BJ) (105 atoms): 82 s on 4 vCPUs (AMD EPYC).", "r²SCAN+rVV10 relaxation in VASP, with the learned potential PET-MAD choosing the steps, 10 runs (103 to 105 atoms): 185 to 548 s each on 32 vCPUs (AMD EPYC, Intel Xeon).", "r²SCAN+rVV10 relaxation of a molecule in VASP, with the learned potential PET-MAD choosing the steps (2 atoms): 112 s on 8 vCPUs (AMD EPYC).", "r²SCAN+rVV10 single point of a molecule in VASP, after a rough start in RPBE (2 atoms): 94 s on 8 vCPUs (AMD EPYC).", "r²SCAN+rVV10 search for saddles and their ends in VASP, with the learned potential PET-MAD choosing the steps (105 atoms): 3,603 s on 32 vCPUs (AMD EPYC).", "first guesses at the step's saddles with the learned potential PET-MAD and D3(BJ) (105 atoms): 280 s on 16 vCPUs (AMD EPYC).", "relaxations with a learned potential, and not DFT (105 atoms): 45 s on one shared H100.", "checks of the proposed structures with the learned potential PET-MAD and D3(BJ) (105 atoms): 42 s on 8 vCPUs (AMD EPYC).", "rev-vdW-DF2 single point of a molecule in VASP, after a rough start in RPBE (2 atoms): 34 s on 8 vCPUs (AMD EPYC).", "RPBE single point of a molecule in VASP, after a rough start in RPBE (2 atoms): 20 s on 8 vCPUs (AMD EPYC).", "HSE06-D3(BJ) single point of a molecule in VASP, after a rough start in RPBE (2 atoms): 30 s on 8 vCPUs (AMD EPYC).", "rev-vdW-DF2 single point in VASP, after a rough start in RPBE, 4 runs (103 to 105 atoms): 104 to 135 s each on 16 vCPUs (AMD EPYC, Intel Xeon).", "RPBE single point in VASP, after a rough start in RPBE, 4 runs (103 to 105 atoms): 74 to 115 s each on 16 vCPUs (AMD EPYC).", "HSE06-D3(BJ) single point in VASP, after a rough start in RPBE, 4 runs (103 to 105 atoms): 135 to 196 s each on 32 vCPUs (AMD EPYC).", "r²SCAN+rVV10 force constants by finite differences in VASP, 4 runs (103 to 105 atoms): 1,850 to 4,048 s each on 32 vCPUs (AMD EPYC).", "r²SCAN+rVV10 force constants by finite differences in VASP (2 atoms): 263 s on 8 vCPUs (AMD EPYC).", "search for adsorbed complexes with the learned potential PET-MAD and D3(BJ) (105 atoms): 716 s on 16 vCPUs (Intel Xeon)."]}